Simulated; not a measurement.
{"formula": "Rb2SrV4O12", "space_group": "P4/nbm", "property": "band gap under pressure", "method": {"name": "r²SCAN, from cells of slightly less and more volume with the shape and atoms relaxed, at 0 K", "program": "dft", "known_error": "In our tests of r²SCAN on nine mostly stiff crystals without moments, the gap's dE/d ln V was on average 1.0 eV from the measured one and its dE/dP 7 meV per GPa, though a soft crystal's error per GPa can be many times that."}, "notes": ["The remaining notes are on the crystal's structure and ground state.", "In a chromate or an alkali metal's vanadate, the gap in r²SCAN can be too wide, as four were by 15 to 23% in our tests."], "structure": {"origin_choice": 2, "cell": {"a": 11.063, "c": 5.488}, "sites": [["Rb", "4e", 0, 0, 0], ["Sr", "2a", 0.25, 0.25, 0], ["V", "8l", 0.5284, 0.25, 0.5], ["O", "8m", 0.1217, 0.8783, 0.4322], ["O", "16n", 0.0559, 0.2208, 0.261]], "relaxed_in": "r²SCAN", "starting_structure": "a calculated one from the Materials Project"}, "values": {"gap_slope_with_pressure_meV_per_GPa": 45.1, "gap_slope_with_log_volume_eV": -2.0, "least_direct_gap_slope_with_log_volume_eV": -2.0, "hydrostatic_bulk_modulus_GPa": 44.5}, "ground_state": {"method": "r²SCAN", "program": "dft", "energy_above_hull_meV_per_atom": 2, "band_gap_eV": 3.19, "magnetic_order": "none"}, "notes_on_the_results": {"notes": ["With 2% less and more volume (steps of 0.02 in ln V), and the shape and atoms relaxed, the pressure changes by +0.94 and −0.84 GPa, which is a bulk modulus of 44.5 GPa. Each 1% of volume changes a by 0.29% and c by 0.42%.", "The r²SCAN gap changes by +41 meV when squeezed and by −39 meV when stretched, so dE/d ln V is −2.00 eV and dE/dP is 45.1 meV per GPa.", "The gap stays direct, so the least direct gap has nearly the same slope."]}, "run_times": {"this_property": ["r²SCAN relaxation in a fixed cell, 5 runs (38 atoms, 72 k-points): from 20 s (1 step) to 48 s (6 steps) on 16 vCPUs (AMD EPYC), summing to 2.5 min.", "r²SCAN single point with band energies, 3 runs (38 atoms, bands at 11 k-points): from 11 s (24 k-points) to 12 s (12 k-points) on 16 vCPUs (AMD EPYC), summing to 34 s.", "Together these used 49 vCPU-minutes."]}}